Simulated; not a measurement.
{"formula": "Li4BiScO6", "space_group": "C2", "property": "refractive index and optical absorption", "method": {"name": "r²SCAN by independent particles, moved to HSE06's gap, without excitons, local fields, phonons or spin–orbit coupling", "program": "dft", "known_error": "In our tests on 54 crystals with direct gaps over 1.2 eV, it missed the refractive index measured below the gap by 3% on average, while Abbe numbers were about a quarter too high, and absorption near the edge was often only half the measured."}, "notes": ["If p, d or f levels of Bi form a band edge, spin–orbit coupling mixes them, which can brighten a weak or forbidden transition, though not one that parity forbids, and can shrink the spread between polarisations.", "The onsets share the error of HSE06's gap. In our tests on 150 semiconductors to which it gave 1 to 4 eV, HSE06 missed the measured gap by 0.3 eV on average, and was up to about 1 eV too narrow in ionic ones.", "The remaining notes are on the crystal's structure and ground state.", "The gap in r²SCAN is typically 20 to 30% too narrow, by our tests."], "values": {"refractive_index_at_long_wavelengths": 1.97, "electronic_permittivity": 3.89, "refractive_index_at_589_nm": 2.03, "refractive_index_at_589_nm_by_polarisation": {"nearly perpendicular to the ab plane": 1.98, "along b": 2.05, "at 3° from a": 2.06}, "birefringence_at_long_wavelengths": 0.071, "birefringence_at_589_nm": 0.08, "abbe_number": 22, "onset_of_direct_absorption_at_1_per_μm_eV": 3.84, "onset_above_band_gap_eV": 0.2, "onset_of_direct_absorption_at_10_per_μm_eV": 4.17, "direct_absorption_at_589_nm_per_μm": 0, "efficiency_of_an_ideal_solar_cell_0.5_μm_thick_by_direct_absorption_percent": 0.2}, "structure": {"cell": {"a": 5.359, "b": 9.245, "c": 5.264, "beta": 110.03}, "sites": [["Li", "2a", 0, 0, 0], ["Li", "2a", 0, 0.3114, 0], ["Li", "2a", 0, 0.6561, 0], ["Li", "2b", 0, 0.1553, 0.5], ["Bi", "2b", 0, 0.4884, 0.5], ["Sc", "2b", 0, 0.8232, 0.5], ["O", "4c", 0.2321, 0.6551, 0.7428], ["O", "4c", 0.2472, 0.8293, 0.2614], ["O", "4c", 0.2456, 0.4832, 0.2638]], "relaxed_in": "r²SCAN", "starting_structure": "a calculated one from the Open Quantum Materials Database"}, "ground_state": {"method": "r²SCAN", "program": "dft", "energy_above_hull_meV_per_atom": 20, "magnetic_order": "none"}, "notes_on_the_results": {"notes": ["Every transition is moved up by 1.01 eV, which makes the least direct gap 3.81 eV, as in HSE06. The band gap in HSE06 is 3.65 eV, and without phonons nothing is absorbed between the two.", "The transition across r²SCAN's least direct gap, at Γ, is weak: its Kane energy 2|p|²/m is 0.65 eV, as a mean over polarisations. The first transition at that point whose mean Kane energy is 1 eV or more lies 0.10 eV higher.", "Some polarisation reaches 1 per μm at 3.81 eV, and at 3.91 eV all of them do, a spread of 0.10 eV. The first polarisation lies nearly perpendicular to the ab plane and the last along b, 90° apart.", "Up to 11 eV, the mean ε₂, smoothed by 0.1 eV, has peaks of 3.1 at 4.7 eV, 6.2 at 8.0 eV and 6.4 at 9.5 eV."]}, "run_times": {"this_property": ["HSE06 single point with band energies (12 atoms, 80 k-points, bands at 4 k-points): 25 s on 16 vCPUs (Intel Xeon).", "r²SCAN single point with independent-particle optics (12 atoms, 135 k-points, 73 bands, k·p interpolation between the k-points): 2.2 min on 4 vCPUs (Intel Xeon).", "r²SCAN single point with independent-particle optics (12 atoms, 135 k-points, 1 k-point for the optics, 23 empty bands): 30 s on 4 vCPUs (Intel Xeon).", "Together these used 17 vCPU-minutes."]}}